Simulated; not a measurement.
{"formula": "LiHgPO4", "space_group": "P-42_1m", "property": "band gap", "method": {"name": "HSE06, without phonons or spin–orbit coupling, but for the values that name the coupling", "program": "dft", "known_error": "In our tests on 150 semiconductors to which it gave 1 to 4 eV, HSE06 missed the measured gap by 0.3 eV on average, and was up to about 1 eV too narrow in ionic ones."}, "notes": ["HSE06's band edges were sought on its k-mesh, at points where the ground state's bands lie at or near their edges, and where its own levels pointed to a narrower gap. So a place that symmetry doesn't fix is usually taken from those bands, and is only rough.", "The change that spin–orbit coupling makes to the gap is from HSE06 made self-consistent with it.", "Coordinates of k are in the reciprocal axes of the conventional cell."], "structure": {"cell": {"a": 4.606, "c": 8.086}, "sites": [["Li", "2a", 0, 0, 0], ["Hg", "2c", 0, 0.5, 0.3363], ["P", "2c", 0, 0.5, 0.7621], ["O", "4e", 0.1836, 0.6836, 0.6396], ["O", "4e", 0.3072, 0.8072, 0.1287]], "relaxed_in": "r²SCAN", "starting_structure": "a measured one from the Crystallography Open Database"}, "values": {"band_gap_eV": 3.64, "gap_type": "indirect", "valence_top_at": "near k = (0.43, 0, 0)", "conduction_bottom_at": "Γ", "least_direct_gap_eV": 4.37, "least_direct_gap_at": "Γ", "band_gap_with_spin_orbit_eV": 3.6, "least_direct_gap_with_spin_orbit_eV": 4.3}, "ground_state": {"method": "r²SCAN", "program": "dft", "energy_above_hull_meV_per_atom": 0, "band_gap_eV": 2.5, "band_gap_with_spin_orbit_eV": 2.46, "magnetic_order": "none"}, "run_times": {"this_property": ["HSE06 single point with band energies, 2 runs (14 atoms): 8 s (18 k-points, bands at 1 k-point) and 17 s (75 k-points, bands at 6 k-points) on 16 vCPUs (AMD EPYC).", "HSE06+SOC single point with band energies (14 atoms, 18 k-points, bands at 1 k-point): 95 s on 16 vCPUs (Intel Xeon).", "Together these used 32 vCPU-minutes."]}}